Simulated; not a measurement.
{"formula": "Ca2AlNbO6", "space_group": "P2_1/c", "property": "relaxed structure and ground state", "method": {"name": "r²SCAN+D4", "program": "dft", "in_general": "The crystal is relaxed with density functional theory in a plane-wave PAW code, using r²SCAN+D4, with spin. That is r²SCAN, a meta-GGA functional, with the D4 correction for dispersion forces. DFT starts from a learned potential's guess (PET-MAD or PET-OMat) where that lies near the starting structure, and from the starting structure too where the guess goes far. A few collinear magnetic orders are tried wherever a moment survives, and the relaxation keeps the starting symmetry unless such an order lowers it. All this is at 0 K, for perfectly ordered crystals, without zero-point energy, spin–orbit coupling or a Hubbard U. D4 adds an attraction between pairs of atoms, whose strength goes by their elements, their numbers of neighbours and their estimated charges, and a term for triples. For many elements the pairs' strength can change abruptly with the number of neighbours, which put steps of up to 40 meV per atom in the energies of their measured crystals as we scaled the cells. Such steps turned up with Be, Na, Mg, K, Ca, Cr, Mn, Fe, Co, Ni, Rb, Sr, Tc, Ru, Pd, In, Sn, Cs, Ba, Eu, Re, Os, Tl and Pb, though seldom with some of them. Smaller ones, of up to about 7 meV per atom, also turned up with some of the other elements, most often Mo and W."}, "notes": ["The dispersion term of r²SCAN+D4 can change abruptly with an atom's number of neighbours. As we scaled measured crystals' cells, this put steps of up to 25 meV per atom in the energies of some with Ca. We didn't check this crystal or its elements' references for such a step. One could make its cell and energy wrong."], "values": {"volume_Å3_per_atom": 10.99, "density_g_per_cm3": 4.47, "formation_energy_eV_per_atom": -3.332, "band_gap_eV": 4.05, "least_direct_gap_eV": 4.1, "magnetic_order": "none"}, "structure": {"cell": {"a": 5.348, "b": 5.414, "c": 9.277, "beta": 125.08}, "sites": [["Ca", "4e", 0.2413, 0.0372, 0.749], ["Al", "2a", 0, 0, 0], ["Nb", "2d", 0.5, 0, 0.5], ["O", "4e", 0.169, 0.2168, 0.4622], ["O", "4e", 0.2449, 0.7081, 0.4616], ["O", "4e", 0.3178, 0.0166, 0.2449]], "relaxed_in": "r²SCAN+D4", "starting_structure": "a calculated one from the Open Quantum Materials Database", "before_relaxation": {"space_group": "P2_1/c", "cell": {"a": 5.363, "b": 5.446, "c": 9.312, "beta": 125.04}, "sites": [["Ca", "4e", 0.2407, 0.04, 0.7487], ["Al", "2a", 0, 0, 0], ["Nb", "2d", 0.5, 0, 0.5], ["O", "4e", 0.1633, 0.2154, 0.4607], ["O", "4e", 0.2447, 0.7045, 0.4599], ["O", "4e", 0.3197, 0.019, 0.2435]]}}, "notes_on_the_results": {"notes": ["Relaxed Ca₂AlNbO₆: space group P2_1/c, 20 atoms in the primitive cell, 10.99 Å³ per atom, 4.47 g/cm³", "Neighbours: Ca has 10 O (8 at 2.34 to 2.67 and 2 at 3.03 to 3.04 Å) [2 more O at 3.22 to 3.23 Å]. Al has 6 O (2 at 1.90 and 4 at 1.91 Å) [AlO₆ octahedron]. Nb has 6 O at 1.98 Å [NbO₆ octahedron]. O1 has 1 Al at 1.91 Å, 1 Nb at 1.98 Å (Al–O–Nb 156°) and 3 Ca (1 at 2.37, 1 at 2.59 and 1 at 2.64 Å). O2 has 1 Al at 1.91 Å, 1 Nb at 1.98 Å (Al–O–Nb 156°) and 3 Ca (1 at 2.37, 1 at 2.58 and 1 at 2.67 Å). O3 has 1 Al at 1.90 Å, 1 Nb at 1.98 Å (Al–O–Nb 156°) and 4 Ca (2 at 2.34 to 2.45 and 2 at 3.03 to 3.04 Å). The shortest Ca–Al distance is 3.14 Å, Ca–Nb 3.15 Å, Ca–Ca 3.75 Å and Al–Nb 3.80 Å.", "Formation energy: −3.332 eV per atom, from fcc Ca (space group Fm-3m), fcc Al (space group Fm-3m), bcc Nb (space group Im-3m) and O₂ molecules.", "Magnetism: no moments survive from a start with parallel spins.", "Band gap (r²SCAN+D4): 4.05 eV, indirect, from a point near k = (0.4, 0.33, −0.4) to Γ. The least direct gap is 4.10 eV, at Γ. Here k is in the reciprocal axes of the conventional cell."]}, "run_times": {"this_calculation": ["r²SCAN+D4 single point (20 atoms, 36 k-points, spin-polarised): 42 s on 4 vCPUs (Intel Xeon).", "r²SCAN+D4 single point (20 atoms, 200 k-points): 6 s on 16 vCPUs (AMD EPYC).", "r²SCAN+D4 relaxation (20 atoms, 36 k-points, 7 steps): 12 s on 16 vCPUs (AMD EPYC).", "r²SCAN+D4 single point with band energies (20 atoms, 36 k-points, bands at 97 k-points): 13 s on 16 vCPUs (Intel Xeon).", "r²SCAN+D4 single point with band energies (20 atoms, 36 k-points, bands at 36 k-points): 22 s on 4 vCPUs (Intel Xeon).", "Together these used 13 vCPU-minutes."]}}